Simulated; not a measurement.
{"formula": "LiAlO2", "space_group": "P4_12_12", "property": "relaxed structure and ground state", "method": {"name": "r²SCAN+D3", "program": "dft", "in_general": "The crystal is relaxed with density functional theory in a plane-wave PAW code, using r²SCAN+D3, with spin. That is r²SCAN, a meta-GGA functional, with the D3(BJ) correction for dispersion forces. DFT starts from a learned potential's guess (PET-MAD or PET-OMat) where that lies near the starting structure, and from the starting structure too where the guess goes far. A few collinear magnetic orders are tried wherever a moment survives, and the relaxation keeps the starting symmetry unless such an order lowers it. All this is at 0 K, for perfectly ordered crystals, without zero-point energy, spin–orbit coupling or a Hubbard U. D3 adds an attraction between pairs of atoms, whose strength goes by their elements and their numbers of neighbours. It is used with Becke–Johnson damping and without its three-body term. D4 has one, but its pair terms differ too, since they depend on charges and have other fitted numbers. In the binding between layers, chains or molecules, that difference outweighed the triples in about half of 38 crystals that we compared. For some elements the pairs' strength can change abruptly with the number of neighbours, which put steps of up to 75 meV per atom in the energies of their measured crystals as we scaled the cells. Such steps turned up with Cr, Mn, Fe, Co, Ni, Ge, Mo, Tc, Ru, Pd, In, Sn, W, Re, Tl and Pb, though seldom with some of them."}, "structure": {"cell": {"a": 5.134, "c": 6.219}, "sites": [["Li", "4a", 0.1864, 0.1864, 0], ["Al", "4a", 0.8251, 0.8251, 0], ["O", "8b", 0.1662, 0.7927, 0.9795]], "relaxed_in": "r²SCAN+D3", "starting_structure": "a measured one from the Crystallography Open Database", "before_relaxation": {"space_group": "P4_12_12", "cell": {"a": 5.159, "c": 6.27}, "sites": [["Li", "4a", 0.1864, 0.1864, 0], ["Al", "4a", 0.8261, 0.8261, 0], ["O", "8b", 0.1631, 0.7903, 0.9774]]}}, "values": {"volume_Å3_per_atom": 10.24, "density_g_per_cm3": 2.67, "formation_energy_eV_per_atom": -2.987, "band_gap_eV": 5.58, "least_direct_gap_eV": 5.58, "magnetic_order": "none"}, "measured": ["Measured at 345 K: a = 5.159 Å and c = 6.270 Å (Wiedemann et al., Chemistry of Materials, 2016; COD 4002659). The relaxed volume is 1.8% smaller. In the measured cell, the relaxed fractional coordinates put every atom within 0.03 Å of its measured place."], "notes_on_the_results": {"notes": ["Relaxed LiAlO₂: space group P4_12_12, 16 atoms in the primitive cell, 10.24 Å³ per atom, 2.67 g/cm³", "Neighbours: Li has 4 O (2 at 1.92 and 2 at 2.03 Å) [LiO₄, with angles of 84, 111 and 123°]. Al has 4 O (2 at 1.75 and 2 at 1.76 Å) [AlO₄ tetrahedron, angles 101 to 112°]. O has 2 Al at 1.75 and 1.76 Å and 2 Li at 1.92 and 2.03 Å. The shortest Li–Al distance is 2.62 Å, Li–Li 3.07 Å and Al–Al 3.10 Å.", "Formation energy: −2.987 eV per atom, from bcc Li (space group Im-3m), fcc Al (space group Fm-3m) and O₂ molecules.", "Magnetism: no moments survive from a start with parallel spins.", "Band gap (r²SCAN+D3): 5.58 eV, direct, at Γ."]}, "run_times": {"this_calculation": ["r²SCAN+D3 single point, 2 runs (16 atoms): 16 s (216 k-points) and 19 s (64 k-points, spin-polarised) on 4 vCPUs (Intel Xeon).", "r²SCAN+D3 relaxation (16 atoms, 64 k-points, 6 steps): 17 s on 4 vCPUs (Intel Xeon).", "r²SCAN+D3 single point with band energies, 2 runs (16 atoms, 64 k-points): 11 s (bands at 3 k-points) and 29 s (bands at 58 k-points) on 4 vCPUs (Intel Xeon).", "s-dftd3, D3 dispersion energies at several volumes (16 atoms): 1 s on 4 vCPUs (Intel Xeon).", "Together these used 6.2 vCPU-minutes."]}}